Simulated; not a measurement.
{"formula": "ZrCoZn2", "space_group": "Cmcm", "property": "Bader charges", "method": {"name": "r²SCAN, with Bader's analysis of the density", "program": "our DFT code", "known_error": "In our tests on over 100 crystals, our DFT code's and VASP's mean charges of an element differed by 0.01 e in the median, and by about 0.3 e at most, in perchlorates, where our DFT code's match a calculation with all the electrons."}, "notes": ["A Bader charge is not an oxidation state: in a salt it's usually smaller, and in an alloy it also counts how the atoms share the space.", "Our own script averages the atoms' charges, and gives any maximum of the density on a bond between two like atoms of a non-metal or metalloid to those atoms.", "Electrons between the atoms, as in an electride, count as an atom's unless the density has a maximum there.", "The remaining notes are on the crystal's structure and ground state.", "r²SCAN puts the magnetic metals Cr, Fe and Co too low in energy beside many of their compounds, so one that has been made can seem unstable, most of all where that element is among its competing phases.", "r²SCAN can give a metal moments that are too large, or that the real one lacks, and can choose the wrong order."], "structure": {"cell": {"a": 3.985, "b": 8.839, "c": 6.865}, "sites": [["Zr", "4c", 0, 0.0713, 0.25], ["Co", "4c", 0, 0.7769, 0.25], ["Zn", "8f", 0, 0.3616, 0.057]], "relaxed_in": "r²SCAN", "starting_structure": "a calculated one from the Alexandria database"}, "values": {"mean_charges_e": {"Zr": 1.46, "Co": -0.83, "Zn": -0.31}, "mean_basin_volumes_Å3": {"Zr": 15.0, "Co": 15.2, "Zn": 15.1}}, "ground_state": {"method": "r²SCAN", "program": "our DFT code", "energy_above_hull_meV_per_atom": 107, "magnetic_order": "antiferromagnetic"}, "run_times": {"this_property": ["Our DFT code, r²SCAN single point with Bader charges (16 atoms, 400 k-points, spin-polarised): 80 s on 16 vCPUs (Intel Xeon)."]}}